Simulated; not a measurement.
{"formula": "Ba4InO", "space_group": "Cmcm", "property": "magnetic ground state among collinear orders", "method": {"name": "r²SCAN+rVV10", "program": "dft", "known_error": "On metals with no moment on V to Ni or in an f shell in our tests, it told rightly whether a magnet has a net moment or is an antiferromagnet in 4 of 7, gave moments to 7 of 18 that have no magnetic order, and made weak magnets' moments several times too large. Its competing phases and elements may have used one too. Put on one zero, their energies agreed within 0.13 meV per atom in nine of ten, but about one magnetic run in fifty ended in another state."}, "notes": ["The moments are spins alone, and a site's is that within a sphere whose radius is about 0.4 of its atom's shortest bond.", "A label such as Ba2 counts that element's sites, in the structure's order.", "The polarisation is averaged over about 0.1 eV.", "r²SCAN+rVV10 can give a metal moments that are too large, or that the real one lacks, and can choose the wrong order."], "caution": "Some of these results are doubtful; see the notes after them.", "values": {"magnetic_order": "ferromagnetic", "kind_of_order_is_decided_in_this_method": false, "net_moment_μB_per_formula_unit": 1.04, "magnetisation_T": 0.056, "site_moments_μB": {"Ba2": 0.04, "Ba3": 0.05, "In": -0.06}, "spin_polarisation_at_fermi_level_percent": 66, "list_of_orders": [{"order": "parallel spins", "energy_meV_per_magnetic_atom": 0}, {"order": "no moments", "energy_meV_per_magnetic_atom": 48}]}, "structure": {"cell": {"a": 5.581, "b": 20.223, "c": 7.759}, "sites": [["Ba", "4a", 0, 0, 0], ["Ba", "4c", 0, 0.4165, 0.25], ["Ba", "8f", 0, 0.1831, 0.0014], ["In", "4c", 0, 0.605, 0.25], ["O", "4c", 0, 0.9062, 0.25]], "relaxed_in": "r²SCAN+rVV10", "starting_structure": "a calculated one from the Alexandria database"}, "ground_state": {"method": "r²SCAN+rVV10", "program": "dft", "energy_above_hull_meV_per_atom": 27}, "notes_on_the_results": {"notes": ["By their coarse meshes of k-points, the list's energies can be several meV off.", "In a separate calculation of its elastic constants at 0 K, a strain lowered the structure's energy, so it came out mechanically unstable. These values are for it undistorted.", "The magnetic order is undecided, since no order with opposed spins was tried. The values are for parallel spins.", "This is the lowest state found from two collinear starts. The list's distances and energies, per magnetic atom, are from rougher runs with fewer k-points, on the structure relaxed from parallel spins. With the two compared states relaxed and with the full k-points, the best other state lies 46 meV per magnetic atom higher. Most of the moment lies outside the spheres of the atoms that count as magnetic, so these energies aren't couplings between those atoms' spins. The atoms that count as magnetic here are 3/4 of the Ba and all of the In."]}}